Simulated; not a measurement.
{"formula": "Y2RuIn8", "space_group": "P4/mmm", "property": "plasma frequency and Fermi velocity", "method": {"name": "r²SCAN", "program": "The DFT code and BoltzTraP2 26.3.1", "known_error": "In our tests on 28 metals, its plasma frequencies missed the measured ones by 13% in the median and were mostly too high, most of all in the magnets Fe and FeSn, at 1.7 and 2.6 times the measured."}, "notes": ["BoltzTraP2 interpolated the bands from 216 irreducible k-points. The sums over the Fermi surface are at 300 K, without spin–orbit coupling. The plasma frequency is Drude's, unscreened. All electrons are taken to have one mean free path λ, which isn't calculated. Correlations that make electrons heavier are left out."], "values": {"plasma_frequency_eV": 4.21, "rms_fermi_velocity_1e5_m_per_s": 7.14, "resistivity_times_mean_free_path_1e-16_ohm_m2": 20.6, "lowest_plasma_frequency_eV": 3.47, "highest_plasma_frequency_eV": 4.53, "resistivity_times_mean_free_path_along_best_axis_1e-16_ohm_m2": 18.0, "resistivity_times_mean_free_path_along_worst_axis_1e-16_ohm_m2": 28.9}, "structure": {"cell": {"a": 4.606, "c": 12.167}, "sites": [["Y", "2g", 0, 0, 0.308], ["Ru", "1a", 0, 0, 0], ["In", "2e", 0, 0.5, 0.5], ["In", "2h", 0.5, 0.5, 0.3079], ["In", "4i", 0, 0.5, 0.1215]], "relaxed_in": "r²SCAN", "starting_structure": "a calculated one from the Alexandria database"}, "ground_state": {"method": "r²SCAN", "program": "dft", "energy_above_hull_meV_per_atom": 0, "magnetic_order": "none"}, "notes_on_the_results": {"notes": ["The plasma frequency is 4.53 eV in the ab plane and 3.47 along c, with a root mean square of 4.21. On their own k-mesh, these sums have 0.31 states per eV and atom at the Fermi level.", "The resistivity times λ is 18.0 × 10⁻¹⁶ Ω m² in the ab plane and 28.9 along c, with a harmonic mean of 20.6."]}, "run_times": {"this_property": ["r²SCAN single point with band energies (11 atoms, 196 k-points, bands at 40 k-points): 11 s on 4 vCPUs (AMD EPYC).", "r²SCAN single point with band energies, 4 runs (11 atoms, 196 k-points): from 11 s (bands at 216 k-points) to 18 s (bands at 320 k-points) on 16 vCPUs (AMD EPYC), summing to 60 s.", "BoltzTraP2, band interpolation and Boltzmann transport, 3 runs (11 atoms, 6 bands): from 5 s (40 irreducible k-points) to 5 s (216 irreducible k-points) on 4 vCPUs (AMD EPYC), summing to 15 s.", "Together these used 18 vCPU-minutes."]}}